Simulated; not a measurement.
{"formula": "Na2O", "space_group": "Fm-3m", "property": "lattice thermal conductivity", "of": {"temperature_K": 300}, "method": {"name": "the phonons' Boltzmann equation with three-phonon, four-phonon and isotope scattering, and wave-like tunnelling between branches, on forces from r²SCAN", "program": "The DFT code, phono3py 4.13 and FourPhonon 1.3, with our own scripts for the force constants", "known_error": "In our test of r²SCAN near 300 K on 7 crystals with such strongly damped phonons, it was typically a factor of 1.4 from the measured value, and mostly too low."}, "notes": ["The conductivity is a mean over directions, for the perfect lattice as it is at 0 K, whether or not that survives to this temperature.", "The force constants were fitted to the forces in 70 randomly displaced supercells, with Born charges found by perturbation theory with r²SCAN.", "The strongest bonds set the cubic forces' share, which says little of a loosely held atom.", "The carriers' medians are weighted by the heat that each mode carries, and that of the free path needn't be the product of the other two. These medians follow whichever modes still carry the heat, so more scattering can raise them.", "Branches are counted from the lowest at each wavevector.", "The phonons' mesh has 4,913 wavevectors, and a listed mode's share of the heat is that of all its equivalent wavevectors together. The modes nearest Γ also stand for the longer waves that the mesh misses, so their shares, and those of the lowest frequencies, depend on the mesh.", "Tunnelling between branches is in the conductivity, and is left out of the shares of the heat and of the medians.", "Wavevectors q are in the reciprocal axes of the conventional cell.", "The remaining notes are on the crystal's structure and ground state.", "The gap in r²SCAN is typically 20 to 30% too narrow, by our tests."], "caution": "Some of these results are doubtful; see the notes after them.", "values": {"conductivity_W_per_m_K": 9.9, "isotopically_pure_conductivity_W_per_m_K": 9.9, "conductivity_in_100_nm_grains_W_per_m_K": 7.5, "frequency_below_which_heat_is_carried_in_100_nm_grains_cm-1": {"50%": 141, "90%": 240}, "percent_of_heat_by_the_lowest_three_branches_in_100_nm_grains": 76, "lattice_thermal_diffusivity_mm2_per_s": 3.8, "isochoric_heat_capacity_MJ_per_m3_K": 2.65, "heat_carriers": {"median_free_path_nm": 18, "median_speed_km_per_s": 3.9, "median_lifetime_ps": 4.5, "percent_of_heat_capacity_that_carries_half_the_heat": 2.5}, "frequency_below_which_heat_is_carried_cm-1": {"50%": 121, "90%": 229}, "percent_of_heat_by_frequency_cm-1": {"0 to 50": 20, "50 to 100": 21, "100 to 150": 25, "150 to 200": 14, "200 to 250": 15, "250 to 300": 4, "over 300": 2}, "percent_of_heat_by_branch": {"1": 15, "2": 40, "3": 25, "4": 12, "5": 3, "6": 2, "7 to 9": 2}, "modes_that_carry_the_most_heat": [{"branch": 1, "at": "q = (1/17, 1/17, 1/17)", "equivalent_wavevectors": 8, "frequency_cm-1": 25, "speed_km_per_s": 4.0, "lifetime_ps": 64, "percent_of_heat": 3.1}, {"branch": 2, "at": "q = (1/17, 1/17, 1/17)", "equivalent_wavevectors": 8, "frequency_cm-1": 25, "speed_km_per_s": 4.0, "lifetime_ps": 64, "percent_of_heat": 3.1}, {"branch": 2, "at": "q = (3/17, 3/17, 1/17)", "equivalent_wavevectors": 24, "frequency_cm-1": 66, "speed_km_per_s": 4.2, "lifetime_ps": 30, "percent_of_heat": 3.0}, {"branch": 2, "at": "q = (2/17, 2/17, 0)", "equivalent_wavevectors": 12, "frequency_cm-1": 43, "speed_km_per_s": 4.3, "lifetime_ps": 41, "percent_of_heat": 2.6}, {"branch": 3, "at": "q = (2/17, 0, 0)", "equivalent_wavevectors": 6, "frequency_cm-1": 48, "speed_km_per_s": 6.7, "lifetime_ps": 27, "percent_of_heat": 2.6}, {"branch": 3, "at": "q = (1/17, 1/17, 1/17)", "equivalent_wavevectors": 8, "frequency_cm-1": 38, "speed_km_per_s": 6.0, "lifetime_ps": 22, "percent_of_heat": 2.5}, {"branch": 3, "at": "q = (3/17, 1/17, 1/17)", "equivalent_wavevectors": 24, "frequency_cm-1": 76, "speed_km_per_s": 6.4, "lifetime_ps": 8.9, "percent_of_heat": 2.3}, {"branch": 2, "at": "q = (4/17, 4/17, 2/17)", "equivalent_wavevectors": 24, "frequency_cm-1": 88, "speed_km_per_s": 4.0, "lifetime_ps": 18, "percent_of_heat": 1.6}], "heat_capacity_weighted_anharmonic_linewidth_percent_of_frequency": 4.6, "cubic_forces_at_classical_thermal_displacements_percent_of_harmonic": 23, "four_phonon_percent_of_heat_carrying_phonons_scattering": 12, "tunnelling_percent_of_conductivity": 3}, "structure": {"cell": {"a": 5.498}, "sites": [["Na", "8c", 0.25, 0.25, 0.25], ["O", "4a", 0, 0, 0]], "relaxed_in": "r²SCAN", "starting_structure": "a measured one from the Crystallography Open Database"}, "ground_state": {"method": "r²SCAN", "program": "dft", "energy_above_hull_meV_per_atom": 0, "magnetic_order": "none"}, "notes_on_the_results": {"notes": ["The conductivity would be 14% higher without four-phonon scattering, and unchanged in the relaxation-time approximation.", "Our own correction for the longest sound waves, which phono3py's mesh samples poorly, gives 7% of the conductivity.", "The grains' walls are taken to scatter every phonon. The conductivity in grains includes 0.31 W/(m K) of tunnelling, which was calculated again with the walls' scattering added to the modes' widths.", "Tunnelling isn't calculated again for the mean values without four-phonon scattering and with one isotope of each element, but is held at 0.33 W/(m K).", "By the fitted force constants, the lowest optical mode at Γ is 245 cm⁻¹, with 100% of its kinetic energy on Na; and the lowest mode of the waves that double the cell, at X, is 112 cm⁻¹, moving the atoms mostly along the wavevector, with 100% of its kinetic energy on Na. A mode can be low because its atoms are heavy, so these shares needn't show which atom is held most loosely.", "At 300 K its phonons are strongly damped. Heat then also shifts their frequencies, which is left out, and can change the value by a third or more.", "A separate calculation of its harmonic spectrum, by frozen waves, found no imaginary mode at its own wavevectors."]}, "run_times": {"this_property": ["Drawing of randomly displaced supercells: 1 s on 4 vCPUs (AMD EPYC).", "r²SCAN single point, 72 runs: from 5 s (18 atoms, 2×2×2 k-mesh) to 16 s (30 atoms, 16 k-points) on 4 vCPUs (AMD EPYC), summing to 10 min.", "r²SCAN single point, 2 runs (30 atoms, 24 k-points): 9 to 11 s each on 16 vCPUs (AMD EPYC).", "r²SCAN DFPT permittivity and Born charges with their ground state (3 atoms, 7×7×7 k-mesh, further k-points of its own for the field's response): 5 s on 4 vCPUs (AMD EPYC).", "phono3py and FourPhonon, phonon Boltzmann transport with three-phonon scattering and randomly sampled four-phonon processes, after a fit of force constants to given forces (3 atoms, 4,913 three-phonon q-points): 91 s on 16 vCPUs (AMD EPYC).", "Together these used 72 vCPU-minutes."]}}